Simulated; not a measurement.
{"formula": "Sr2AuN", "space_group": "R-3m", "property": "spin–orbit splittings at the band edges", "method": {"name": "r²SCAN with spin–orbit coupling", "program": "dft", "known_error": "In our tests on 11 semiconductors with no atom heavier than tellurium, r²SCAN's split-off energies were typically 5% under the measured ones (in Carrier and Wei, arXiv:cond-mat/0403409), while its gaps are usually too narrow, and its spin splittings have had only one test against measurement (Sakano et al., arXiv:1205.3005)."}, "notes": ["The bands, and so the gap, were made self-consistent with spin–orbit coupling, with no atom moved.", "The crystal has an inversion, which with time reversal keeps every level twofold, so no band's spins are split.", "Coordinates of k are in the reciprocal axes of the conventional cell.", "The remaining notes are on the crystal's structure and ground state.", "With spin–orbit coupling a gap in r²SCAN is usually too narrow, so it needn't be nearer the real one than the gap without."], "caution": "The crystal's structure or ground state is in some doubt; see the notes after the results.", "values": {"r²SCAN_gap_without_the_coupling_eV": 0.77, "r²SCAN_gap_with_the_coupling_eV": 0.66, "valence_top_at": "zone-boundary point k = (0.5, 0, 0.5)", "conduction_bottom_at": "zone-boundary point k = (0.5, 0, 0.5)", "valence_spin_splitting_meV": 0, "valence_spin_splitting_coefficient_α_eV_Å": 0, "conduction_spin_splitting_meV": 0, "conduction_spin_splitting_coefficient_α_eV_Å": 0}, "structure": {"cell": {"a": 3.877, "c": 22.318}, "sites": [["Sr", "6c", 0, 0, 0.2273], ["Au", "3a", 0, 0, 0], ["N", "3b", 0, 0, 0.5]], "relaxed_in": "r²SCAN", "starting_structure": "a calculated one from the Alexandria database"}, "ground_state": {"method": "r²SCAN", "program": "dft", "energy_above_hull_meV_per_atom": 8, "magnetic_order": "none"}, "notes_on_the_results": {"notes": ["Without the coupling, neither edge is a threefold level that lies clear of the other bands, so no split-off energy is given.", "The remaining notes are on the crystal's structure and ground state.", "Another structure of this formula, a measured one (COD 1510242) in space group Cmcm, lies 5 meV per atom below the crystal.", "At its size, the gap in r²SCAN is typically 20 to 40% too narrow, by our tests, and can be under half the real one."]}, "run_times": {"this_property": ["r²SCAN+SOC single point with band energies (4 atoms, 196 k-points, with a search for the band edges over many further k-points): 7 s on 16 vCPUs (AMD EPYC)."]}}